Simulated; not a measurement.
{"formula": "FeSi", "space_group": "P2_13", "property": "relaxed structure and ground state", "method": {"name": "r²SCAN", "program": "VASP 6.6.1", "in_general": "The crystal is relaxed with density functional theory in VASP, a plane-wave PAW code, using r²SCAN, a meta-GGA functional, with spin. DFT starts from a learned potential's guess (PET-MAD or PET-OMat) where that lies near the starting structure, and from the starting structure too where the guess goes far. A few collinear magnetic orders are tried wherever a moment survives, and the relaxation keeps the starting symmetry unless such an order lowers it. All this is at 0 K, for perfectly ordered crystals, without zero-point energy, spin–orbit coupling, a Hubbard U or long-range dispersion forces. VASP gives the energies, forces and stresses, and our own optimiser moves the atoms and the cell, with the stress corrected for the finite cutoff.", "caveats": ["In our tests r²SCAN made most magnetic metals' net moments too large, a few by over half. A weak moment can be several times too large, and even a large one may not be real.", "r²SCAN puts the magnetic metals Cr, Fe and Co too low in energy beside many of their compounds, so one that has been made can seem unstable, most of all where that element is among its competing phases. In our tests, the formation energies of CoSb, Co₂P, Zr₂Co, HfCo₂, FeGe, FeSi and Cr₃Si lay about 0.1 to 0.2 eV per atom above measured ones, but those of Pt's alloys with Cr or Fe (CrPt₃, FePt, FePt₃ and Fe₃Pt) lay about as far below."]}, "notes": ["r²SCAN puts the magnetic metals Cr, Fe and Co too low in energy beside many of their compounds, so one that has been made can seem unstable, most of all where that element is among its competing phases. In our tests, the formation energies of CoSb, Co₂P, Zr₂Co, HfCo₂, FeGe, FeSi and Cr₃Si lay about 0.1 to 0.2 eV per atom above measured ones, but those of Pt's alloys with Cr or Fe (CrPt₃, FePt, FePt₃ and Fe₃Pt) lay about as far below.", "In our tests r²SCAN made most magnetic metals' net moments too large, a few by over half. A weak moment can be several times too large, and even a large one may not be real."], "structure": {"cell": {"a": 4.442}, "sites": [["Fe", "4a", 0.1109, 0.1109, 0.1109], ["Si", "4a", 0.4052, 0.4052, 0.4052]], "relaxed_in": "r²SCAN", "starting_structure": "a calculated one from the Materials Project", "before_relaxation": {"space_group": "P2_13", "cell": {"a": 4.402}, "sites": [["Fe", "4a", 0.1131, 0.1131, 0.1131], ["Si", "4a", 0.4087, 0.4087, 0.4087]]}}, "values": {"volume_Å3_per_atom": 10.96, "density_g_per_cm3": 6.36, "formation_energy_eV_per_atom": -0.274, "cohesive_energy_eV_per_atom": 4.94, "band_gap_eV": 0.0, "magnetic_order": "antiferromagnetic", "net_spin_moment_μB_per_formula_unit": 0.0, "largest_atomic_spin_moment_μB": 1.5}, "notes_on_the_results": {"notes": ["Relaxed FeSi: space group P2_13, 8 atoms in the primitive cell, 10.96 Å³ per atom, 6.36 g/cm³", "Neighbours: Fe has 7 Si (1 at 2.26, 3 at 2.34 and 3 at 2.47 Å) and 6 Fe at 2.73 Å. Si has 7 Fe (1 at 2.26, 3 at 2.34 and 3 at 2.47 Å). The shortest Si–Si distance is 2.75 Å.", "Formation energy: −0.274 eV per atom, from ferromagnetic bcc Fe (space group Im-3m) and Si (space group Fd-3m).", "Cohesive energy: 4.94 eV per atom, from free atoms. The elements' own are Fe 4.66, Si 4.67. These all leave out spin–orbit coupling, which usually lowers a free atom's energy more than a bound one's, and so would probably lower the crystal's cohesive energy by up to about 0.04 eV per atom.", "Magnetism: undecided, since the lowest states are too close to rank with confidence. One has a net moment of 1.0 μB per formula unit, and the results here are for another, which is antiferromagnetic, with no net moment. Spins are opposed in 1/3 of the Fe–Fe pairs at 2.73 Å. The moments within atomic spheres, whose radii are about 0.4 of each atom's shortest bond and so grow with it, are Fe ±1.50 and ±1.16; Si ±0.06 and 0.00 μB.", "This is the lowest state found from 14 collinear starts. On the structure relaxed from parallel spins, rougher runs with fewer k-points give the states these energies in meV per Fe, by the share of Fe–Fe pairs that are opposed: parallel, 0; 2/3 at 2.72 Å, 2/3 at 4.01 Å and 1/3 at 4.28 Å (0.2 to 0.5 μB on Fe), +17.5; 2/3 at 2.72 Å, 2/3 at 4.01 Å and 2/3 at 4.28 Å (0.5 μB on Fe), +17.6; this order (1/3 at 2.72 Å, 2/3 at 4.01 Å and 1/3 at 4.28 Å), +17.7. With each relaxed and with the full k-points, this state lies 2.7 meV per Fe below parallel spins. The list leaves out further states, from +17.9 up.", "This order strains the crystal by up to 1.5% and shifts atoms by up to 0.05 Å, which is averaged out in the structure above.", "Band gap (r²SCAN): none, so it is a metal. The density of states at the Fermi level, averaged over about 0.1 eV, is 0.33 per eV per atom."]}, "run_times": {"this_calculation": ["VASP, r²SCAN single point, 11 runs (8 atoms): from 68 s (250 k-points, light settings) to 9.4 min (864 k-points, spin-polarised) on 4 vCPUs (AMD EPYC), summing to 44 min.", "VASP, r²SCAN single point, 13 runs (16 atoms, spin-polarised): from 6.3 min (128 k-points, light settings) to 31 min (5×5×5 k-mesh, light settings) on 16 vCPUs, summing to 2.6 h.", "The learned potential PET-OMat, finite-difference Hessian to precondition DFT's relaxation, 10 runs: from 7 s (8 atoms) to 16 s (16 atoms) on 4 vCPUs (AMD EPYC), summing to 99 s.", "VASP, r²SCAN relaxation, 7 runs (spin-polarised): from 2.5 min (8 atoms, 250 k-points, 2 steps) to 89 min (16 atoms, 54 k-points, 12 steps) on 16 vCPUs, summing to 3.5 h.", "VASP, r²SCAN relaxation (8 atoms, 250 k-points, 5 steps): 9.5 min on 4 vCPUs (Intel Xeon).", "VASP, r²SCAN relaxation (8 atoms, 864 k-points, spin-polarised, 6 steps): 34 min on 32 vCPUs (AMD EPYC).", "VASP, r²SCAN relaxation, unconverged (16 atoms, 54 k-points, spin-polarised, 26 steps): 2.3 h on 16 vCPUs (AMD EPYC).", "VASP, r²SCAN single point with band energies (16 atoms, 432 k-points, bands at 195 k-points, spin-polarised): 30 min on 32 vCPUs (AMD EPYC).", "Together these used 172 vCPU-hours."]}}